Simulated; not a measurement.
{"formula": "SrSi7N10", "space_group": "Pc", "property": "point defect", "of": {"defect": "Li on Sr's site"}, "method": {"name": "r²SCAN supercell at one k-point, searched from several starting structures in PBEsol, corrected for its size, and set against HSE06's band edges", "program": "VASP 6.6.1, with our DFT code for the band edges and the permittivity, and pydefect 0.10.1 for the correction", "known_error": "Twenty-four acceptors' levels were 0.26 eV from measured ones on average, and mostly too deep, and localised holes were up to 0.8 eV too deep; formation energies were 0.5 eV off for Schottky and Frenkel pairs, nearly all in halides, and a like calculation of neutral oxygen vacancies was 0.8 eV off."}, "notes": ["Charges from +1 to −1 were calculated, in a supercell of 72 atoms whose images lie 9.6 Å apart. There, at one mean-value k-point, away from Γ, VASP relaxed nine defect structures with PBEsol, and then, with r²SCAN, the best at each charge that the defect held. A relaxation stops, often at its first step in the second functional, once it is predicted to gain under 4 meV more in the first or 8 meV in the second, and that gain is counted. One that runs out of steps may have up to 50 meV left. The size correction (after Kumagai and Oba) uses a static permittivity of 9 to 25 by axis.", "The remaining notes are on the crystal's structure and ground state.", "The gap in r²SCAN is typically 20 to 30% too narrow, by our tests."], "caution": "Some of these results are doubtful; see the notes after them.", "structure": {"cell": {"a": 6.835, "b": 6.729, "c": 9.61, "beta": 106.11}, "sites": [["Sr", "2a", 0.005, 0.0507, 0.0054], ["Si", "2a", 0.1015, 0.3761, 0.3556], ["Si", "2a", 0.2852, 0.3654, 0.6721], ["Si", "2a", 0.4121, 0.0258, 0.3372], ["Si", "2a", 0.467, 0.3708, 0.9773], ["Si", "2a", 0.5972, 0.0267, 0.649], ["Si", "2a", 0.6548, 0.3805, 0.2811], ["Si", "2a", 0.8419, 0.395, 0.5913], ["N", "2a", 0.0635, 0.3821, 0.532], ["N", "2a", 0.2037, 0.156, 0.3335], ["N", "2a", 0.2471, 0.416, 0.8405], ["N", "2a", 0.3827, 0.1317, 0.6879], ["N", "2a", 0.4524, 0.4619, 0.1411], ["N", "2a", 0.5043, 0.1175, 0.9931], ["N", "2a", 0.6319, 0.1298, 0.3006], ["N", "2a", 0.6644, 0.4986, 0.4406], ["N", "2a", 0.7952, 0.1659, 0.6437], ["N", "2a", 0.872, 0.422, 0.2263]], "relaxed_in": "r²SCAN", "starting_structure": "a calculated one from the Materials Project"}, "values": {"host_band_gap_eV": 5.32, "stable_charges": [0, -1], "further_charges_may_be_stable": true, "transition_levels": [{"charges": "0/-1", "above_valence_band_eV": 1.07, "below_conduction_band_eV": 4.25, "kind": "hole localised at the defect"}], "formation_energy_with_fermi_level_at_valence_band_top_eV": {"0": 3.31, "-1": 4.38}, "formation_energy_with_fermi_level_in_mid_gap_eV": 1.72, "growth_for_these_energies": {"favours_the_defect": "most", "chemical_potentials_from_elements_at_0_K_eV": {"Li": -1.6, "Sr": -2.27}, "in_equilibrium_with": ["the phases into which the crystal would decompose, in its place", "N₂ gas at 1000 K and 1 bar", "solid Si₃N₄ from the Materials Project", "solid Sr₂Si₅N₈ from the Materials Project", "solid LiSi₂N₃ from the Materials Project"]}, "unpaired_electrons": {"0": 1, "-1": 0}, "capture_of_a_carrier": {"charge_before": 0, "captures": "electron", "zero_phonon_line_eV": 4.25, "relaxation_energy_eV": 0.91, "mean_phonon_energy_meV": 86, "huang_rhys_factor": 10.6, "classical_barrier_to_nonradiative_capture_eV": 3.06, "emission_peak_if_radiative_eV": 3.34, "emission_width_at_300_K_eV": 0.69}}, "ground_state": {"method": "r²SCAN", "program": "our DFT code", "energy_above_hull_meV_per_atom": 16, "magnetic_order": "none"}, "notes_on_the_results": {"notes": ["Aligned by the mean electrostatic potential, HSE06's valence-band top lies 0.64 eV below r²SCAN's, and its conduction-band bottom 0.11 eV above r²SCAN's, whose gap is 4.57 eV with the supercell's settings. Unless it is said below, a deep level stays put while those edges move, so its depth changes by that edge's shift.", "At the level (0/−1) the hole is localised on a single N (one with 2 Si and 1 Sr neighbours). Its energy is taken from the orbital that it empties, in the distorted cell with that orbital filled, since r²SCAN would spread it out, and moves with the valence-band top from r²SCAN to HSE06. It isn't known whether the defect can turn positive, since no starting structure put a second hole into the first one's distortion.", "At a charge of −1, it has 4 N at 2.03 to 2.93 Å, where Sr had 6 N at 2.65 to 3.15 Å (of which 2 N are now 3.92 Å away), and lies 1.4 Å off the site. At a charge of 0 the defect has the localised hole. 73% of its orbital is on one N. The N's 2 bonds to Si, of 1.66 Å, lengthen by 0.08 Å, and its bond to Sr, of 2.56 Å, lengthens by 0.23 Å.", "These energies put the crystal 16 meV per atom above its competing phases of other formulas, which is within the functional's error, so it is taken as level with them, which narrows the chemical potentials' range or fixes them.", "At a charge of 0 the defect can capture an electron from the conduction-band bottom, which frees 4.25 eV. The atoms then move, by 2.6 amu^½ Å in mass-weighted distance, and give 0.91 eV to phonons, so the emission peaks at 3.34 eV. Of that relaxation, 0.32 eV is the correction for the cell's size, mostly for the ions' polarisation beyond it. The motion and its forces are only those within the cell. By the forces that set off that motion, the phonons' mean energy is 86 meV, and so the Huang–Rhys factor is 11. That makes the band 0.66 eV wide at half its height in the cold, and 0.69 eV at 300 K. The two states' parabolas cross 3.1 eV up, which is the classical barrier to capture without light. Any error in HSE06's gap passes into these energies. Stiff modes rule the phonons' mean energy, so the Huang–Rhys factor is a lower bound. The electron is taken from its band's edge, though by this method it first traps itself in this crystal, by perhaps 0.70 eV, which would lower the zero-phonon line by as much. In our tests in GaN, this method's emission peaks were 0.15 to 0.9 eV too low.", "By this method a hole also traps itself in the perfect crystal, by 0.60 eV, so no more than the rest of its depth binds it to the defect.", "N₂ is taken as no richer than at 1000 K and 1 bar, and all else is at 0 K. With the Fermi level less than 0.94 eV below the conduction-band bottom its energy is below zero, so it would form until it had pushed the Fermi level back.", "Only the nearest neighbours are listed, so longer bonds may be left out. HSE06 often makes so wide a gap too narrow, by a few tenths of an eV or, in the widest, by over 2 eV, so levels may lie further from one edge or both than is given, and one just inside the true gap may be missed. The edges' error also passes into the formation energies of charged states, and of those with a shallow or localised carrier."]}, "run_times": {"this_property": ["Our DFT code, r²SCAN single point (36 atoms, 24 k-points): 22 s on 4 vCPUs (AMD EPYC).", "Our DFT code, HSE06 single point with band energies (36 atoms, 12 k-points, bands at 1 k-point): 1.8 min on 16 vCPUs (AMD EPYC).", "Our DFT code, r²SCAN single point with band energies (36 atoms, 48 k-points, bands at 4 k-points): 13 s on 16 vCPUs (AMD EPYC).", "Our DFT code, r²SCAN DFPT Γ-point phonons, permittivity and Born charges with their ground state (36 atoms, 24 k-points, further k-points of its own for the field's response): 1.7 min on 16 vCPUs (AMD EPYC).", "pydefect, finite-size charge corrections, 16 runs: 2 to 3 s each on 4 vCPUs (AMD EPYC), summing to 39 s.", "Its runs, timed or not, include those on the perfect crystal, and any on an element, but not those behind its hull of competing phases."]}}